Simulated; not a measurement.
{"material": "I4/mmm Y₂BiO₂(001) on I4/mcm Ta₂Ni(211)", "family": "joints between two conductors", "design": {"substrate": "Ta2Ni", "film": "Y2BiO2", "fit": 1}, "method": "One abrupt interface between two stoichiometric slabs in vacuum, at 0 K, with the film strained to the substrate. Indices are on the axes of each space group's standard setting. Each crystal was relaxed beforehand in r²SCAN+rVV10 in VASP. The learned potential PET-MAD ranked its faces and endings, and with D3 chose the arrangement, and but for magnetic metals and some other magnets set the film's thinning and inner displacements and each slab's far face, which DFT holds as they are. r²SCAN+rVV10 in our DFT code (PAW, 480 eV, dipole correction) relaxed up to 6 Å on each side of the interface, and the same atoms of each slab alone, for up to three pairs of endings. The values are those of the pair with the highest work of separation less the cost of its two cuts, which is the potential's less what the bare slabs gain in DFT.", "check_against_measurements": {"summary": "The works were compared with published values for 30 pairs. The 6 pairs of solid elements, whose values rest on estimated surface energies, were 0.27 J/m² off (root mean square), but the 24 of a metal on a carbide, nitride or boride, mostly measured as liquid drops and then raised by 28% (the median by which the solid metals' calculated surface energies exceed their liquids' measured surface tensions), were 1.3 J/m² too high on average, and their differences hardly beat predicting none (1.15 against 1.26 J/m²). The work functions of 41 faces, nearly all of elements, were 0.31 eV off, and 0.11 eV too low on average. Works between other compounds, and the distance, are unchecked. About a fifth of the library was added after this comparison: most of its magnets, ordered alloys and semimetals, every crystal of over 24 atoms, and those with Pr, Nd or a noble gas.", "properties": {"work of separation": {"bar": "missed, with an error in a change of 1.18 J/m², against a bar of 0.45 and 1.44 for predicting no change", "least_change_taken_as_resolved": "1.45 J/m²"}, "contact potential": {"bar": "missed, with an error in a change of 0.41 eV, against a bar of 0.30 and 0.82 for predicting no change", "least_change_taken_as_resolved": "0.45 eV"}}}, "warnings": ["Nothing tests how far the two crystals would react in time, or whether this interface could be grown. Other faces, endings or oxygen contents can give very different values."], "substrate": {"formula": "Ta2Ni", "space_group": "I4/mcm", "lattice_lengths_A": [6.167, 6.167, 4.831], "face": "(211)", "cells_in_the_ending": 1, "outer_planes_before_relaxing": "TaNi, Ta₂ at 0.6 Å, TaNi at 1.1 Å, TaNi at 2.5 Å", "on_the_relaxed_bare_face": "each element's outermost atom lies at a depth of 0.0 Å for Ni and 0.3 Å for Ta", "bare_work_function_eV": 4.54}, "film": {"formula": "Y2BiO2", "space_group": "I4/mmm", "lattice_lengths_A": [3.855, 3.855, 13.401], "face": "(001)", "cells_in_the_ending": 1, "outer_planes_before_relaxing": "Bi, Y at 2.2 Å", "on_the_relaxed_bare_face": "each element's outermost atom lies at a depth of 0.0 Å for Bi, 2.5 Å for Y and 3.6 Å for O", "note": "The lattice lengths are the unstrained crystal's, and the bare levels the strained film's.", "bare_work_function_eV": 4.84}, "fit": "8 cells of Y₂BiO₂(001) on 3 of Ta₂Ni(211), with [210] along [11-3], in 115.1 Å² and 170 atoms; the film is strained by +0.4% and −3.6% in the plane and +1.2% along its normal", "values": {"work_of_separation_J_per_m2": 2.78, "shortest_distance_across_A": 2.61, "contact_potential_eV": 0.3}, "standard_errors": {"work_of_separation_J_per_m2": 0.03, "contact_potential_eV": 0.35, "shortest_distance_across_A": 0.18}, "definitions": {"work_of_separation_J_per_m2": "The energy to part the interface into two relaxed slabs, with the film still strained.", "shortest_distance_across_A": "The shortest distance between an atom of the substrate and one of the film.", "contact_potential_eV": "The film's work function less the substrate's, on the bare faces that join.", "standard_errors": "Rough allowances for tied endings, a field in a slab, charge in r²SCAN's bands or a semimetal's gap on the k-mesh. They aren't statistical, and leave out the method's own error."}, "search": ["the learned potential PET-MAD, with D3's dispersion, relaxed 48 placings of 6 pairs of endings, and has a work of separation of 2.99 J/m² for this one", "Ta₂Ni ends, before relaxing and in one cell of its face, in TaNi, Ta₂ at 0.6 Å, TaNi at 1.1 Å, TaNi at 2.5 Å", "Y₂BiO₂ ends, before relaxing and in one cell of its face, in Bi, Y at 2.2 Å"], "other_endings": ["in the same DFT with Y₂BiO₂ ending in Y, O₂ at 1.1 Å, Y at 2.2 Å, which ranks 0.01 J/m² behind: contact potential −0.40 eV and work of separation 2.83 J/m², with a bare work function of 4.14 eV for Y₂BiO₂ and Y–Ni nearest across (its joined cell's furthest atom, of Ta, moved 0.35 Å)", "in the same DFT with Ta₂Ni ending in Ta, Ta₂ at 0.4 Å, TaNi at 0.9 Å, TaNi at 2.3 Å, which ranks 0.21 J/m² behind: contact potential +0.56 eV and work of separation 2.76 J/m², with a bare work function of 4.28 eV for Ta₂Ni and Bi–Ni nearest across (its joined cell's furthest atom, of Bi, moved 1.60 Å; less sure, for a rearranged joined cell)", "another pair of endings ties with the first, in this ranking or in the potential's alone, so its values could have come first"], "bonding": "shortest distance across 2.61 Å (Bi–Ni, the film's atom first); contacts within 1.17 times their covalent radii and 0.7 Å of both atoms' shortest: Bi–Ni 9.6 per nm² at 2.61–3.13 Å, Bi–Ta 17.4 per nm² at 2.76–3.35 Å", "structure": {"cell_A": [[3.512, 7.694, 0.0], [-11.443, 7.694, 0.0], [0.0, 0.0, 38.4]], "symbols": "Ni Ta Ta Ta Ta Ni Ni Ta Ta Ta Ta Ni Ni Ta Ta Ta Ta Ni Ni Ta Ta Ta Ta Ni Ni Ta Ta Ta Ta Ni Ni Ta Ta Ta Ta Ni Ni Ta Ta Ta Ta Ni Ni Ta Ta Ta Ta Ni Ni Ta Ta Ta Ta Ni Ni Ta Ta Ta Ta Ni Ni Ta Ta Ta Ta Ni Ni Ta Ta Ta Ta Ni Ni Ta Ta Ta Ta Ni Ni Ta Ta Ta Ta Ni Ni Ta Ta Ta Ta Ni Y O O Y Bi Y O O Y Bi Y O O Y Bi Y O O Y Bi Y O O Y Bi Y O O Y Bi Y O O Y Bi Y O O Y Bi Y O O Y Bi Y O O Y Bi Y O O Y Bi Y O O Y Bi Y O O Y Bi Y O O Y Bi Y O O Y Bi Y O O Y Bi", "substrate_atoms": 90, "positions_from_the_learned_potential_A": [[-2.28, 8.94, 7.55], [-4.82, 12.35, 7.92], [-7.53, 14.38, 8.2], [-4.83, 9.37, 8.25], [-2.4, 11.29, 8.58], [-8.57, 7.12, 8.58], [-6.15, 13.09, 9.91], [-2.27, 8.89, 10.09], [-4.83, 10.86, 10.47], [-7.19, 5.83, 10.54], [-4.82, 7.81, 10.86], [-2.34, 11.32, 11.1], [-3.52, 9.57, 12.29], [-6.07, 13.11, 12.49], [-7.19, 7.38, 12.82], [-6.02, 10.03, 12.93], [-3.65, 12.0, 13.24], [-4.72, 7.84, 13.47], [-7.37, 13.78, 14.63], [-3.43, 9.61, 14.88], [-6.01, 11.59, 15.16], [-8.38, 6.55, 15.28], [-5.99, 8.49, 15.69], [-3.54, 12.02, 15.83], [-4.67, 10.23, 17.07], [-7.28, 13.84, 17.14], [-3.34, 8.11, 17.53], [-2.22, 10.8, 17.69], [-4.87, 12.71, 17.81], [-5.89, 8.52, 18.44], [-7.27, 8.94, 7.55], [1.63, 4.66, 7.92], [-1.07, 6.68, 8.2], [-9.81, 9.37, 8.25], [-7.38, 11.29, 8.58], [1.4, 7.12, 8.58], [0.31, 5.39, 9.91], [-7.25, 8.89, 10.09], [-9.81, 10.86, 10.47], [-8.67, 13.53, 10.54], [-9.8, 7.81, 10.86], [-7.33, 11.32, 11.1], [-8.51, 9.57, 12.29], [0.39, 5.41, 12.49], [2.78, 7.38, 12.82], [0.43, 2.33, 12.93], [-8.64, 11.99, 13.26], [-9.7, 7.84, 13.46], [-0.9, 6.08, 14.61], [-8.41, 9.61, 14.9], [0.46, 3.89, 15.19], [1.59, 6.55, 15.34], [-10.97, 8.53, 15.68], [-8.54, 12.03, 15.87], [-9.69, 10.28, 17.13], [-0.86, 6.12, 17.1], [-8.43, 8.1, 17.52], [-7.08, 10.77, 17.53], [1.58, 4.93, 17.98], [-10.95, 8.6, 18.37], [-0.81, 1.24, 7.55], [-3.35, 4.66, 7.92], [-6.06, 6.68, 8.2], [0.16, 9.37, 8.25], [-0.93, 3.6, 8.58], [-3.58, 7.12, 8.58], [-4.68, 5.39, 9.91], [-0.8, 1.19, 10.09], [-3.35, 3.16, 10.47], [-2.21, 5.83, 10.54], [0.17, 7.81, 10.86], [-0.87, 3.63, 11.1], [-2.05, 1.88, 12.29], [-4.59, 5.41, 12.49], [-2.21, 7.38, 12.82], [-1.04, 10.03, 12.93], [-2.19, 4.3, 13.23], [0.28, 7.83, 13.47], [-5.89, 6.08, 14.66], [-1.97, 1.89, 14.88], [-4.58, 3.88, 15.21], [-3.42, 6.56, 15.29], [-1.01, 8.52, 15.65], [-2.11, 4.32, 15.77], [-3.22, 2.54, 17.1], [-5.84, 6.14, 17.25], [1.57, 8.01, 17.65], [-0.82, 3.06, 17.47], [-3.38, 5.0, 17.82], [-0.98, 8.55, 18.31], [1.47, 8.56, 30.85], [-2.1, 2.79, 29.87], [-0.4, 8.56, 29.81], [-3.97, 2.79, 28.6], [1.47, 8.56, 26.51], [-3.99, 2.79, 24.31], [-0.42, 8.57, 23.17], [-2.1, 2.79, 23.19], [1.48, 8.56, 22.1], [-8.04, 14.22, 19.88], [-2.16, 4.72, 30.85], [-2.21, 6.64, 29.87], [-4.03, 4.72, 29.81], [-4.08, 6.64, 28.6], [-2.15, 4.71, 26.51], [-4.07, 6.65, 24.32], [-4.03, 4.72, 23.2], [-2.22, 6.66, 23.11], [-2.14, 4.71, 22.09], [-0.12, 2.84, 20.13], [-2.27, 8.56, 30.85], [-2.33, 10.48, 29.87], [-4.14, 8.56, 29.81], [-4.2, 10.49, 28.6], [-2.27, 8.56, 26.51], [-4.18, 10.49, 24.3], [-4.12, 8.57, 23.19], [-2.33, 10.49, 23.08], [-2.27, 8.57, 21.99], [-0.31, 6.56, 19.85], [-5.9, 4.72, 30.85], [-5.95, 6.64, 29.87], [-4.25, 12.41, 29.81], [-7.82, 6.64, 28.6], [-5.89, 4.71, 26.51], [-7.82, 6.62, 24.34], [-4.25, 12.41, 23.17], [-5.94, 6.63, 23.19], [-5.89, 4.73, 22.03], [-3.65, 2.83, 19.82], [-6.01, 8.56, 30.85], [-6.06, 10.48, 29.87], [-7.88, 8.56, 29.81], [-7.94, 10.49, 28.6], [-6.01, 8.56, 26.51], [-7.93, 10.48, 24.36], [-7.88, 8.55, 23.26], [-6.07, 10.5, 23.15], [-6.02, 8.56, 22.11], [-4.22, 6.75, 19.94], [-6.12, 12.41, 30.85], [-9.69, 6.64, 29.87], [-7.99, 12.41, 29.81], [-8.05, 14.33, 28.6], [-6.12, 12.41, 26.51], [-8.05, 14.31, 24.37], [-7.98, 12.4, 23.22], [-9.69, 6.61, 23.18], [-6.13, 12.41, 22.06], [-4.5, 10.5, 19.74], [-9.75, 8.56, 30.85], [-9.8, 10.48, 29.87], [-0.17, 0.87, 29.81], [-0.23, 2.79, 28.6], [-9.74, 8.56, 26.51], [-0.24, 2.79, 24.38], [-0.19, 0.85, 23.29], [-9.81, 10.48, 23.24], [-9.77, 8.55, 22.16], [-7.54, 6.74, 19.93], [1.58, 4.72, 30.85], [1.53, 6.64, 29.87], [-0.29, 4.72, 29.81], [-0.35, 6.64, 28.6], [1.59, 4.71, 26.51], [-0.37, 6.67, 24.34], [-0.3, 4.73, 23.27], [1.52, 6.64, 23.2], [1.57, 4.72, 22.14], [-8.49, 10.25, 19.86]], "relaxed_positions_A": [[-2.28, 8.94, 7.55], [-4.82, 12.35, 7.92], [-7.53, 14.38, 8.2], [-4.83, 9.37, 8.25], [-2.4, 11.29, 8.58], [-8.57, 7.12, 8.58], [-6.15, 13.09, 9.91], [-2.27, 8.89, 10.09], [-4.83, 10.86, 10.47], [-7.19, 5.83, 10.54], [-4.82, 7.81, 10.86], [-2.34, 11.32, 11.1], [-3.52, 9.57, 12.29], [-6.07, 13.11, 12.49], [-7.19, 7.38, 12.82], [-6.02, 10.03, 12.93], [-3.63, 12.0, 13.25], [-4.7, 7.84, 13.5], [-7.35, 13.79, 14.65], [-3.41, 9.63, 14.91], [-5.99, 11.6, 15.19], [-8.36, 6.56, 15.32], [-5.97, 8.48, 15.73], [-3.51, 12.03, 15.84], [-4.64, 10.26, 17.09], [-7.23, 13.84, 17.22], [-3.29, 8.17, 17.61], [-2.19, 10.9, 17.73], [-4.83, 12.75, 17.86], [-5.87, 8.54, 18.45], [-7.27, 8.94, 7.55], [1.63, 4.66, 7.92], [-1.07, 6.68, 8.2], [-9.81, 9.37, 8.25], [-7.38, 11.29, 8.58], [1.4, 7.12, 8.58], [0.31, 5.39, 9.91], [-7.25, 8.89, 10.09], [-9.81, 10.86, 10.47], [-8.67, 13.53, 10.54], [-9.8, 7.81, 10.86], [-7.33, 11.32, 11.1], [-8.51, 9.57, 12.29], [0.39, 5.41, 12.49], [2.78, 7.38, 12.82], [0.43, 2.33, 12.93], [-8.62, 12.0, 13.27], [-9.69, 7.85, 13.49], [-0.89, 6.1, 14.62], [-8.37, 9.62, 14.92], [0.49, 3.92, 15.18], [1.63, 6.57, 15.4], [-10.95, 8.51, 15.71], [-8.5, 12.05, 15.89], [-9.68, 10.32, 17.08], [-0.78, 6.13, 17.13], [-8.43, 8.16, 17.56], [-7.04, 10.79, 17.59], [1.62, 4.92, 18.03], [-10.85, 8.68, 18.45], [-0.81, 1.24, 7.55], [-3.35, 4.66, 7.92], [-6.06, 6.68, 8.2], [0.16, 9.37, 8.25], [-0.93, 3.6, 8.58], [-3.58, 7.12, 8.58], [-4.68, 5.39, 9.91], [-0.8, 1.19, 10.09], [-3.35, 3.16, 10.47], [-2.21, 5.83, 10.54], [0.17, 7.81, 10.86], [-0.87, 3.63, 11.1], [-2.05, 1.88, 12.29], [-4.59, 5.41, 12.49], [-2.21, 7.38, 12.82], [-1.04, 10.03, 12.93], [-2.17, 4.3, 13.23], [0.3, 7.83, 13.49], [-5.87, 6.09, 14.69], [-1.93, 1.91, 14.9], [-4.54, 3.91, 15.23], [-3.39, 6.59, 15.36], [-0.97, 8.54, 15.67], [-2.07, 4.36, 15.78], [-3.19, 2.59, 17.1], [-5.79, 6.12, 17.32], [1.64, 8.11, 17.65], [-0.78, 3.12, 17.49], [-3.33, 5.04, 17.88], [-0.89, 8.6, 18.29], [1.46, 8.59, 30.89], [-2.11, 2.82, 29.91], [-0.41, 8.6, 29.84], [-3.98, 2.82, 28.64], [1.46, 8.59, 26.55], [-4.0, 2.82, 24.34], [-0.42, 8.6, 23.21], [-2.11, 2.82, 23.23], [1.48, 8.58, 22.14], [-8.12, 14.31, 19.95], [-2.16, 4.75, 30.89], [-2.22, 6.67, 29.91], [-4.03, 4.75, 29.84], [-4.09, 6.67, 28.64], [-2.16, 4.75, 26.55], [-4.07, 6.68, 24.36], [-4.04, 4.75, 23.23], [-2.22, 6.69, 23.16], [-2.14, 4.74, 22.14], [-0.16, 2.93, 20.18], [-2.28, 8.59, 30.89], [-2.33, 10.52, 29.91], [-4.15, 8.6, 29.84], [-4.21, 10.52, 28.64], [-2.27, 8.59, 26.55], [-4.18, 10.53, 24.31], [-4.12, 8.61, 23.23], [-2.33, 10.53, 23.09], [-2.27, 8.6, 22.03], [-0.32, 6.61, 19.88], [-5.9, 4.75, 30.89], [-5.96, 6.67, 29.91], [-4.26, 12.44, 29.84], [-7.83, 6.67, 28.64], [-5.9, 4.75, 26.55], [-7.82, 6.65, 24.37], [-4.25, 12.44, 23.18], [-5.95, 6.66, 23.22], [-5.88, 4.78, 22.05], [-3.64, 2.85, 19.86], [-6.02, 8.59, 30.89], [-6.07, 10.52, 29.91], [-7.89, 8.6, 29.84], [-7.94, 10.52, 28.64], [-6.01, 8.59, 26.55], [-7.92, 10.51, 24.38], [-7.88, 8.58, 23.29], [-6.07, 10.53, 23.16], [-6.01, 8.59, 22.12], [-4.17, 6.77, 20.01], [-6.13, 12.44, 30.89], [-9.7, 6.67, 29.91], [-8.0, 12.44, 29.84], [-8.06, 14.37, 28.64], [-6.13, 12.44, 26.55], [-8.05, 14.34, 24.4], [-7.98, 12.43, 23.24], [-9.69, 6.64, 23.2], [-6.13, 12.45, 22.07], [-4.52, 10.52, 19.78], [-9.76, 8.59, 30.89], [-9.81, 10.52, 29.91], [-0.18, 0.9, 29.84], [-0.24, 2.82, 28.64], [-9.75, 8.59, 26.55], [-0.25, 2.82, 24.42], [-0.19, 0.88, 23.33], [-9.81, 10.51, 23.27], [-9.78, 8.58, 22.19], [-7.51, 6.78, 19.95], [1.57, 4.75, 30.89], [1.52, 6.67, 29.91], [-0.3, 4.75, 29.84], [-0.35, 6.67, 28.64], [1.58, 4.75, 26.55], [-0.37, 6.7, 24.38], [-0.31, 4.76, 23.32], [1.51, 6.67, 23.24], [1.56, 4.75, 22.18], [-8.54, 10.24, 19.86]], "largest_force_eV_per_A": 0.045}, "run_times": ["structure search with the learned potential PET-MAD and D3 (170 atoms): 323 s on 16 vCPUs (AMD EPYC).", "r²SCAN+rVV10 relaxation of a slab in our DFT code, 7 runs (80 to 170 atoms): 97 to 1,577 s each on 16 vCPUs (Intel Xeon).", "r²SCAN+rVV10 single point of a slab in our DFT code, 3 runs (170 atoms): 426 to 598 s each on 60 vCPUs (Intel Xeon).", "r²SCAN+rVV10 single point of a slab in our DFT code, 4 runs (80 to 90 atoms): 126 to 253 s each on 16 vCPUs (Intel Xeon)."]}